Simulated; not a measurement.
{"formula": "La6Os2PtBr3", "space_group": "C2/m", "property": "Mössbauer parameters", "of": {"nucleus": "189Os"}, "method": {"name": "r²SCAN+rVV10", "program": "dft", "known_error": "These runs use's own PAW data, which differ from the ground state's."}, "notes": ["The parameters are for atoms at rest. Velocities are for the γ ray of 36.2 keV. The coupling is eQVzz, for the ground level's tabulated quadrupole moment Q of +860 mb (Stone, IAEA, INDC(NDS)-0833, 2021).", "The isomer shift is against a source of ¹⁸⁹Ir, from the density at the nucleus by a straight line that is fitted to the measured shifts of 5 sites. So few sites, none of them in an alloy, make the known error itself unsure, and three of them are complex ions, which we calculated in salts of our own choice. We haven't compared this nucleus's calculated couplings with measured ones.", "Spin–orbit coupling is left out, which can move the gradients at and beside Os and Pt. In our tests it moved some heavy elements' by next to nothing, and Bi's in Bi₂Se₃ by over half."], "structure": {"cell": {"a": 7.234, "b": 12.536, "c": 8.165, "beta": 107.23}, "sites": [["La", "4i", 0.2795, 0, 0.8014], ["La", "8j", 0.239, 0.1728, 0.1985], ["Os", "4g", 0, 0.3334, 0], ["Pt", "2a", 0, 0, 0], ["Br", "2d", 0, 0.5, 0.5], ["Br", "4h", 0, 0.1672, 0.5]], "relaxed_in": "r²SCAN+rVV10", "starting_structure": "a calculated one from the Alexandria database"}, "values": {"sites": {"Os": {"isomer_shift_mm_per_s": -3.39, "quadrupole_coupling_mm_per_s": -12.47, "Vzz_1e21_V_per_m2": -17.5, "asymmetry": 0.01, "Vzz_axis": "at 57° to its shortest bond (to La)"}}}, "ground_state": {"method": "r²SCAN+rVV10", "program": "dft", "energy_above_hull_meV_per_atom": 0, "magnetic_order": "none"}, "notes_on_the_results": {"notes": ["By Löwdin's projections in the DFT code, Os's d orbitals hold 7.28 electrons, and dxy + dx²−y² − (dxz + dyz)/2 − dz² is −0.01, with z along the axis of Vzz. These counts move charge from anions to cations, so they compare only between sites with like neighbours, and to about 0.03 electron. A positive imbalance makes Vzz more positive, but uneven p orbitals, which aren't counted, often outweigh it."]}, "run_times": {"this_property": ["r²SCAN+rVV10 single point with electric field gradients (12 atoms, 567 k-points): 2.6 min on 4 vCPUs (Intel Xeon).", "r²SCAN+rVV10 single point with electric field gradients on a coarser k-mesh as a check (12 atoms, 294 k-points): 3.1 min on 4 vCPUs (Intel Xeon).", "r²SCAN+rVV10 single point (12 atoms, 294 k-points): 37 s on 16 vCPUs (Intel Xeon).", "Together these used 33 vCPU-minutes."]}}